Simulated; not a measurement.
{"formula": "Ag3AsO4", "space_group": "C2/c", "property": "lattice thermal conductivity", "of": {"temperature_K": 300}, "method": {"name": "the phonons' Boltzmann equation with three-phonon, four-phonon and isotope scattering, and wave-like tunnelling between branches, on forces from r²SCAN", "program": "The DFT code, phono3py 4.13 and FourPhonon 1.3, with our own scripts for the force constants", "known_error": "In our tests near 300 K, some in PBEsol, crystals that were too anharmonic for this method or had imaginary modes came out at 0.3 to 4 times the measured value."}, "notes": ["The crystal is taken as perfectly ordered, and any mixing of its elements on one kind of site, as in a solid solution, would usually lower the conductivity, and greatly if their masses differ widely.", "An element's sites are numbered in the order in which the structure lists them.", "Wavevectors q are in the reciprocal axes of the conventional cell.", "The remaining notes are on the crystal's structure and ground state.", "r²SCAN puts Cu's and Ag's filled d levels too high, so such a compound's gap is typically 0.8 to 1.5 eV too narrow, and can close."], "caution": "Some of these results are doubtful; see the notes after them.", "structure": {"cell": {"a": 10.14, "b": 4.985, "c": 10.296, "beta": 115.47}, "sites": [["Ag", "4a", 0, 0, 0], ["Ag", "8f", 0.2348, 0.4473, 0.0924], ["As", "4e", 0, 0.5202, 0.25], ["O", "8f", 0.0897, 0.3252, 0.3973], ["O", "8f", 0.1214, 0.2841, 0.7195]], "relaxed_in": "r²SCAN", "starting_structure": "a guess, made by putting other elements into another crystal's structure, and relaxing or resizing it with learned potentials"}, "values": {"conductivity_W_per_m_K": null}, "ground_state": {"method": "r²SCAN", "program": "dft", "energy_above_hull_meV_per_atom": 0, "magnetic_order": "none"}, "notes_on_the_results": {"notes": ["The conductivity isn't settled, since at 300 K the calculated widths of its phonons are on average 8.6% of their frequencies, and we trust this perturbation theory only up to 8%. The fitted force constants give no imaginary phonon.", "The solution itself came to 0.84 W/(m K), as a mean over directions. That and the figures below may be far off, and count as no values. In our tests, crystals that were too anharmonic mostly came out at 0.4 to 0.9 times their measured conductivities, but CuI at 4 times. The force constants were fitted to the forces in 86 randomly displaced supercells, with Born charges found by perturbation theory with r²SCAN.", "By direction, the solution came to 0.67 W/(m K) along a, 0.74 along b and 0.99 along c, and its principal values are 0.67, 0.74 and 1.10. The lowest lies 5° from a.", "The heat capacity is 2.31 MJ/(m³ K). In displacements as large as classical thermal motion's, the cubic forces are 20% of the harmonic ones. The strongest bonds set that figure, which says little of a loosely held atom. Over all the modes, most of which carry little heat, the phonons' widths are on average 8.6% of their frequencies. Four-phonon collisions make 26% of the scattering of those that carry the heat.", "Half of the heat is carried by phonons below 53 cm⁻¹, and nine tenths below 268, in a spectrum that reaches 805 and whose widest gap runs from 466 to 739. Half is carried by free paths of over 1.3 nm, in modes that hold 3.7% of the heat capacity. Half is carried by phonons that are faster than 1.4 km/s, and half by those that live longer than 1.2 ps. These medians follow whichever modes still carry the heat, so more scattering can raise them.", "By frequency, in steps of 50 cm⁻¹ from zero, the shares of the heat are 49, 19, 13, 5, 4, 3, 0 and 3%, with 4% above 400. By branch, counted from the lowest at each wavevector, the first 6 carry 18, 17, 10, 2, 2 and 1%, and the other 42 together 49%.", "These are the 8 modes with the largest shares of the heat on this mesh of 450 wavevectors, each with its number of equivalent wavevectors, its frequency, speed and lifetime, and their joint share: branch 3 at q = (0, 0, 1/5), ×2, 32 cm⁻¹, 4.2 km/s, 6.8 ps, 3.7%; branch 3 at q = (1/5, 0, −1/5), ×2, 27 cm⁻¹, 3.6 km/s, 5.0 ps, 2.0%; branch 2 at q = (0, 1/9, 1/5), ×4, 18 cm⁻¹, 1.8 km/s, 10 ps, 1.9%; branch 1 at q = (1/5, 0, 0), ×2, 12 cm⁻¹, 1.8 km/s, 20 ps, 1.9%; branch 2 at q = (1/5, 1/9, 0), ×4, 16 cm⁻¹, 1.5 km/s, 12 ps, 1.6%; branch 3 at q = (1/5, 0, 0), ×2, 25 cm⁻¹, 3.4 km/s, 3.6 ps, 1.3%; branch 2 at q = (0, 0, 1/5), ×2, 11 cm⁻¹, 1.6 km/s, 16 ps, 1.2%; branch 3 at q = (0, 1/9, 0), ×2, 28 cm⁻¹, 3.3 km/s, 3.0 ps, 1.1%. The modes nearest Γ also stand for the longer waves that the mesh misses, so their shares, and those of the lowest frequencies, depend on the mesh. The four-phonon rates are sampled at random, so the lifetime and share of a mode that is scattered mostly that way can be far off.", "It would be 26% higher without four-phonon scattering, the same with one isotope of each element, and the same by relaxation times. Tunnelling between modes gives 46% of it, or 0.39 W/(m K), which is left out of the shares of the heat above. Our own correction for the longest sound waves, which phono3py's mesh samples poorly, gives 6% of the conductivity. In grains of 100 nm, whose walls scatter every phonon, it is 0.81 W/(m K), or 96% as much. That includes 0.39 W/(m K) of tunnelling, which was calculated again with the walls' scattering added to the modes' widths. Of the heat in those grains, tunnelling aside, half is carried below 59 cm⁻¹ and nine tenths below 270, and the lowest three branches carry 42%. With tunnelling, the conductivity within such a grain is 0.65 W/(m K) along a, 0.72 along b and 0.95 along c. Tunnelling isn't calculated again for the mean values without four-phonon scattering and with one isotope of each element, but is held at 0.39 W/(m K).", "By the fitted force constants, the lowest optical mode at Γ is 38 cm⁻¹, moving the atoms mostly along a, with 97% of its kinetic energy on Ag (83% on Ag1 and 14% on Ag2); and the lowest mode of the waves that double the cell, at q = (0, 0, 1/2), is 24 cm⁻¹, with 68% of its kinetic energy on Ag (43% on Ag2 and 26% on Ag1), 16% on As and 15% on O. Under 40 cm⁻¹ the fit can be off by tens of cm⁻¹, and can hide a weak instability. A mode can be low because its atoms are heavy, so these shares needn't show which atom is held most loosely.", "At 300 K its phonons are strongly damped. Heat then also shifts their frequencies, which is left out, and can change the value by a third or more.", "A separate calculation of its harmonic spectrum, by frozen waves, found no imaginary mode at its own wavevectors."]}, "run_times": {"this_property": ["Drawing of randomly displaced supercells: 2 s on 4 vCPUs (AMD EPYC).", "r²SCAN single point, 90 runs: from 24 s (48 atoms, 3×3×3 k-mesh) to 2.5 min (80 atoms, 48 k-points) on 16 vCPUs (AMD EPYC), summing to 92 min.", "r²SCAN DFPT permittivity and Born charges with their ground state (16 atoms, 192 k-points, further k-points of its own for the field's response): 2.6 min on 16 vCPUs (AMD EPYC).", "phono3py and FourPhonon, phonon Boltzmann transport with three-phonon scattering and randomly sampled four-phonon processes, after a fit of force constants to given forces (16 atoms, 450 three-phonon q-points): 4.9 min on 16 vCPUs (Intel Xeon).", "Together these used 27 vCPU-hours."]}}